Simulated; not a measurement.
{"material": "YRh₂ on GaN(000-1)", "family": "contacts to nitride semiconductors", "design": {"semiconductor": "GaN", "face": "(000-1)", "contact": "YRh2"}, "name": "YRh₂ on GaN(000-1)", "semiconductor": "GaN", "semiconductor_face": "(000-1)", "contact": "YRh2", "contact_structure": "relaxed from COD 1537870", "contact_space_group": "Fd-3m", "spin": "none, so any magnetic order is left out", "terminating_element": null, "segregated_element": null, "method": "Periodic cells of alternating semiconductor and contact, each with two interfaces and its own orientation of the contact, which takes the strain. The learned potential PET-MAD chose each cell's endings and arrangement. Our DFT code then relaxed all but the semiconductor's middle in r²SCAN (PAW, 480 eV). A barrier joins r²SCAN's Fermi level to the bulk's HSE06 band edges through the electrostatic potential in that middle, with spin–orbit coupling in the valence edge. It is the named face's, and the interface energy is the mean of that face's and the opposite one's. The interface energy is against the bulk semiconductor and the strained contact, whose strain energy is the learned potential's, at the chemical potentials given, which are in the middle of any range that is left free, and against the pure element for any added atoms. That with no reservoir has each cell at the potentials that favour it least, of those that the two crystals allow. A relaxation has settled once its forces are under 0.12 eV/Å and the next step promises under 0.03 eV, or once they are under 0.35 eV/Å and two steps have gained under 0.03 eV.", "check_against_measurements": {"summary": "This method failed its comparison with measurements on such contacts. Against published electron barriers of 13 contacts on GaN and AlN, it was 1.16 eV off (root mean square), though studies of n-type and p-type layers differ by more than that among themselves. Within one study, the difference between two contacts was 1.00 eV off, which is worse than the 0.42 eV of predicting none. AlGaN₂, BN, most compounds and interface energies are unchecked. That comparison came before the search was made to favour stoichiometric faces, and a rerun of most of its cases was still worse than predicting none. The calculated gaps of GaN and AlN are 3.15 and 5.61 eV, against a measured 3.43 (Liu et al., MRS Proceedings) and 6.02 (Physical Review B 82, 075208, 2010). So these values are this method's, and aren't known to be a real contact's.", "properties": {}}, "notes": ["with one cell, the barrier is that of the arrangement found, and another search could give a different one", "on this polar face the barrier is rough, as the potential's slope in the semiconductor's middle is followed in a straight line to the face", "every interface is clean and at 0 K; the search lets the outer 3 to 4 Å of each crystal mix, which for a reactive metal can take up most or all of the contact, as that may be only 11 Å thick", "the search is short and can miss the lowest arrangement, and the barriers have no image lowering or band bending", "the k-mesh is shifted to leave out the zone's centre, so states at a band's very edge aren't sampled; a negative barrier means that the Fermi level lies in the band, and its size is rough", "VASP supplied the band edges' small steps from the k-mesh to the true extrema, and the spin–orbit shift", "in choosing the cells, any more or less N than a stoichiometric face has was priced at whichever end of the semiconductor's range of chemical potentials favours it least", "the search could add or remove outer atoms, so the element that meets the contact needn't be the one that usually ends this face"], "caution": "Some of these results are doubtful; see the notes after them.", "electron_barrier_eV": -0.06, "hole_barrier_eV": 3.21, "hse06_band_gap_eV": 3.15, "interface_energy_J_per_m2": 0.82, "interface_energy_with_no_reservoir_J_per_m2": 1.17, "values_are": "means over the cells", "cells_without_a_result": 0, "barrier_standard_error_eV": 0.27, "barrier_standard_error_is": "from the 0.27 eV by which such a contact's cells usually scatter", "chemical_potentials_against_the_elements_eV": {"Ga": -0.65, "N": -0.65, "Y": -1.18, "Rh": -0.59}, "cells": [{"contact_face": "(111)", "contact_strains_percent": [4.2, 4.2], "area_angstrom2": 26.4, "formula": "Ga26N26Rh12Y7", "electron_barrier_eV": -0.06, "hole_barrier_eV": 3.21, "interface_energy_J_per_m2": 0.82, "rough_electron_barrier_at_the_opposite_face_eV": 1.77, "k_mesh": [6, 6, 1], "largest_force_eV_per_angstrom": 0.103, "relaxation_settled": true, "thickest_mixed_layer_angstrom": 0.0, "contact_atoms": 19, "contact_atoms_over_3.6_angstrom_from_the_semiconductors": 12, "structure_from_the_learned_potential": {"lattice_angstrom": [[4.783, 2.761, 0.0], [-4.783, 2.761, 0.0], [-0.057, 2.044, 36.083]], "species": ["Y", "Rh", "Rh", "Rh", "Y", "Ga", "Ga", "N", "N", "Ga", "Ga", "N", "Ga", "N", "N", "Ga", "Ga", "Ga", "N", "N", "N", "Ga", "Ga", "Ga", "N", "N", "N", "Ga", "Ga", "Ga", "N", "N", "N", "Ga", "Ga", "Ga", "N", "N", "N", "Ga", "Ga", "Ga", "N", "N", "N", "Ga", "Ga", "Ga", "N", "N", "N", "Ga", "Ga", "Ga", "N", "N", "N", "Y", "Rh", "Y", "Rh", "Rh", "Rh", "Y", "Rh", "Y", "Rh", "Rh", "Rh", "Y", "Rh"], "cartesian_positions_angstrom": [[1.579, 2.65, -14.691], [-3.316, 2.717, -13.189], [-0.876, 4.126, -13.165], [-0.956, 1.334, -12.825], [1.425, 2.673, -11.423], [-1.618, 2.868, -11.001], [0.071, 5.458, -11.002], [-3.176, 3.577, -10.088], [-0.086, 3.748, -10.081], [-3.183, 3.662, -8.2], [-0.014, 3.69, -8.196], [1.574, 2.747, -7.514], [3.189, 3.677, -7.78], [0.016, 5.515, -7.475], [-1.593, 2.772, -7.476], [-1.593, 2.783, -5.488], [0.022, -0.012, -5.488], [1.573, 2.748, -5.501], [-3.187, 3.683, -4.883], [3.186, 3.678, -4.919], [0.002, 3.68, -4.883], [-3.188, 3.682, -2.917], [3.188, 3.682, -2.917], [0.0, 3.682, -2.917], [-1.594, 2.761, -2.277], [0.0, 0.0, -2.277], [1.594, 2.761, -2.277], [-1.594, 2.761, -0.32], [0.0, 0.0, -0.32], [1.594, 2.761, -0.32], [-3.188, 3.682, 0.32], [3.188, 3.682, 0.32], [0.0, 3.682, 0.32], [-3.188, 3.682, 2.277], [3.188, 3.682, 2.277], [0.0, 3.682, 2.277], [-1.594, 2.761, 2.917], [0.0, 0.0, 2.917], [1.594, 2.761, 2.917], [-1.593, 2.764, 4.857], [0.001, 0.004, 4.857], [1.595, 2.764, 4.857], [-3.188, 3.683, 5.515], [3.188, 3.684, 5.515], [0.001, 3.685, 5.515], [-1.598, 0.924, 7.444], [0.001, 3.689, 7.445], [-3.186, 3.683, 7.444], [1.589, 2.762, 8.111], [-0.002, 0.01, 8.11], [-1.589, 2.762, 8.11], [-0.027, 0.042, 10.025], [-1.547, 2.774, 10.026], [1.577, 2.723, 10.028], [-3.151, 3.673, 10.786], [-0.007, 3.725, 10.785], [3.16, 3.66, 10.786], [-3.191, 1.846, 12.371], [-0.026, 1.845, 12.509], [3.185, 1.844, 12.867], [0.687, 0.459, 14.635], [0.842, 3.139, 14.631], [-1.562, 1.936, 14.644], [3.168, 1.857, 16.205], [1.578, 4.604, 16.723], [-0.021, 1.859, 17.188], [-2.422, 3.253, 18.827], [2.363, 3.239, 18.846], [-0.037, 4.642, 18.826], [-0.056, 1.926, 20.402], [3.199, 1.827, 20.961]]}, "structure_relaxed_in_r2scan": {"lattice_angstrom": [[4.783, 2.761, 0.0], [-4.783, 2.761, 0.0], [-0.037, 1.961, 35.947]], "species": ["Y", "Rh", "Rh", "Rh", "Y", "Ga", "Ga", "N", "N", "Ga", "Ga", "N", "Ga", "N", "N", "Ga", "Ga", "Ga", "N", "N", "N", "Ga", "Ga", "Ga", "N", "N", "N", "Ga", "Ga", "Ga", "N", "N", "N", "Ga", "Ga", "Ga", "N", "N", "N", "Ga", "Ga", "Ga", "N", "N", "N", "Ga", "Ga", "Ga", "N", "N", "N", "Ga", "Ga", "Ga", "N", "N", "N", "Y", "Rh", "Y", "Rh", "Rh", "Rh", "Y", "Rh", "Y", "Rh", "Rh", "Rh", "Y", "Rh"], "cartesian_positions_angstrom": [[1.526, 2.685, -14.412], [-3.338, 2.745, -13.004], [-0.911, 4.158, -12.987], [-0.942, 1.362, -12.766], [1.56, 2.764, -11.076], [-1.61, 2.779, -10.802], [-0.048, 5.551, -10.768], [-3.202, 3.562, -9.999], [-0.124, 3.756, -9.992], [-3.184, 3.655, -8.084], [-0.02, 3.692, -8.081], [1.601, 2.762, -7.485], [3.205, 3.683, -8.199], [-0.008, 5.528, -7.436], [-1.592, 2.741, -7.439], [-1.593, 2.749, -5.506], [-0.007, 0.004, -5.505], [1.602, 2.763, -5.528], [-3.187, 3.683, -4.862], [3.185, 3.677, -4.85], [0.004, 3.678, -4.862], [-3.188, 3.682, -2.917], [3.188, 3.682, -2.917], [0.0, 3.682, -2.917], [-1.594, 2.761, -2.277], [0.0, 0.0, -2.277], [1.594, 2.761, -2.277], [-1.594, 2.761, -0.32], [0.0, 0.0, -0.32], [1.594, 2.761, -0.32], [-3.188, 3.682, 0.32], [3.188, 3.682, 0.32], [0.0, 3.682, 0.32], [-3.188, 3.682, 2.277], [3.188, 3.682, 2.277], [0.0, 3.682, 2.277], [-1.594, 2.761, 2.917], [0.0, 0.0, 2.917], [1.594, 2.761, 2.917], [-1.59, 2.768, 4.862], [0.003, 0.007, 4.863], [1.597, 2.767, 4.862], [-3.184, 3.688, 5.509], [3.19, 3.688, 5.51], [0.004, 3.69, 5.51], [-1.591, 0.934, 7.455], [0.009, 3.698, 7.456], [-3.178, 3.692, 7.454], [1.598, 2.77, 8.1], [0.006, 0.022, 8.095], [-1.58, 2.773, 8.098], [-0.02, 0.052, 10.041], [-1.541, 2.791, 10.046], [1.586, 2.735, 10.046], [-3.143, 3.677, 10.757], [0.014, 3.745, 10.745], [3.162, 3.687, 10.755], [-3.206, 1.851, 12.406], [-0.075, 1.758, 12.537], [3.185, 1.84, 12.996], [0.745, 0.457, 14.718], [0.779, 3.162, 14.664], [-1.601, 1.844, 14.71], [3.162, 1.812, 16.314], [1.561, 4.556, 16.794], [-0.026, 1.816, 17.259], [-2.463, 3.203, 18.899], [2.329, 3.219, 18.908], [-0.045, 4.601, 18.906], [-0.098, 1.874, 20.478], [3.123, 1.829, 20.969]]}}], "notes_on_the_results": {"notes": ["at electron barriers under 0.29 eV the Fermi level is inside r²SCAN's own conduction band, whose electrons may hold the barrier up", "the search could add or remove atoms at the chemical potentials given, as if from a reservoir, and the interface energy includes what that gained; had the two crystals been their only source, with pure elements left over, the same cells would give 1.17 J/m², or less if those elements reacted in turn"]}, "run_times": ["structure search with the learned potential PET-MAD (71 atoms): 489 s on 16 vCPUs (AMD EPYC).", "r²SCAN relaxation in our DFT code (71 atoms): 179 s on 16 vCPUs (AMD EPYC).", "r²SCAN single point in our DFT code (71 atoms): 186 s on 16 vCPUs (AMD EPYC)."]}